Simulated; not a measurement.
{"property": "binding of a point defect to a dislocation", "host": "GaN", "host_structure": "wurtzite", "dislocation": "threading screw (c-type) dislocation", "burgers_vector": "[0001], 5.18 Å long", "line": "[0001]", "form": "a bonding that the learned potential proposed", "defect": "H in place of N", "series": ["Substitutes for N, and its vacancy, at the threading screw (c-type) dislocation in GaN, by defect", "H in place of N at the dislocations of GaN, by dislocation"], "definition": "The defect's energy in the perfect crystal less that at its best place found at the core, each over the same cell without it, so that a positive value means attraction. The defect is defined by the atoms added and removed, and may take any shape. The main value has the Fermi level at the middle of each method's own gap, and on each side the charge that HSE06 makes stable there, among those found. The cores' own bands keep their filling.", "cell": "A periodic cell of 672 atoms, 10.4 Å long along the line, has two straight dislocations of opposite sign. Each lies 18 Å from the nearest other, and the cell was strained to cancel its mean stress, except along the line. One dislocation takes the defect.", "method": "Plane-wave PAW DFT in our DFT code, at 0 K, with no vibrations or spin–orbit coupling. Every run has a cutoff of 330 eV (the middle of its fade, and below the program's default for many elements) and Gaussian smearing of 0.01 eV. r²SCAN relaxed the structures, at its own lattice. The values in HSE06 and a dielectric-dependent r²SCAN hybrid (18.4% exact exchange, which is 1/ε∞ in r²SCAN) are single points on those. Each supercell's energy follows our DFT code's search for lower electronic states, magnetic ones included. The reference is a perfect supercell of 672 atoms with the same length along the line. Forces are under 0.02 eV/Å, at the k-point (¼, ¼, ¼). Charged cells have Kumagai and Oba's correction, with r²SCAN's static permittivity (a mean of 9.9), and the two cells are aligned by the potential at the atoms farthest from the cores. A charge counts only where our own test finds its carriers bound to the defect, and not spread through the cell or along a core. A carrier that only a hybrid's own relaxation would trap is missed.", "search": "At the core the learned potential PET-MAD made 62 relaxations, from unlike sites and from random leaps. At each charge of the main search another learned potential relaxed 42 starts. DFT relaxed 15 structures: the lowest of those and some sites picked for their strain or bonding, and at other charges its own lowest and some with a bond opened. The perfect crystal was searched likewise, with 14 in DFT.", "known_errors": "This kind of calculation missed its small check against measurements. In Si, r²SCAN binds neutral O 44% and neutral B 90% more strongly than measured, and neutral Au 53% more weakly, though measurements average over sites. A weaker check of sites, mostly against images of nitride alloys, passed with 9 of 10: in eight cases in GaN, AlN and diamond (four from one experiment) r²SCAN puts the solute on the observed side of the core, as its size alone would, and in GaN it picks the dislocation that gathers more Al, but not the one that gathers more Mg. Binding energies in other hosts, and the charge levels, are unchecked. In 15 repeats, a cell with 1.8 times the atoms changed r²SCAN's binding by 0.025 eV (3%) on average, and by up to 0.08 eV (20%) for a charged dopant in GaAs. In 5, a longer line changed it by 0.016 eV (1%) on average. In 29 random cases, two searches from different seeds, one twice as wide and neither with exchanges of atoms, gave main values within 0.05 eV in 25. For a vacancy and an interstitial in SiC they differed by 0.6 and 0.7 eV (19 and 66%). In 6 cases the energy at some charge differed by over 0.1 eV, so the other charges and the levels are less sure. On 67 bindings in 14 semiconductors, r²SCAN in VASP differed by 0.024 eV (2%) on average, and at most by 0.18 eV (43%), for Cu in InP. That leaves out five in which VASP ended in another spin state, and those in which it gave no value. In 58 tests of r²SCAN, PBEsol and RPBE on small cells, these settings gave forces within 0.5% of those at 600 eV with the default cores.", "charge": {"at_the_core": 1, "in_the_perfect_crystal": 2}, "binding_energy_eV": {"r²SCAN": 4.52, "HSE06": 4.34, "dielectric-dependent r²SCAN hybrid": 4.62}, "agreement": "All find attraction. They span 0.28 eV, or 6% of their mean size.", "by_charge": {"+2": {"r²SCAN at the core": "1 N at 1.02 Å, 0.0 μB", "r²SCAN in the perfect crystal": "4 Ga at 2.09–2.43 Å, 0.0 μB", "binding_eV": {"r²SCAN": 4.35, "HSE06": 4.32}}, "+1": {"r²SCAN at the core": "1 N at 1.02 Å, 1.0 μB", "r²SCAN in the perfect crystal": "2 Ga at 1.76–1.79 Å, 1.0 μB", "binding_eV": {"r²SCAN": 5.21}}, "0": {"r²SCAN at the core": "1 N at 1.02 Å, 0.0 μB", "r²SCAN in the perfect crystal": "2 Ga at 1.67 Å, 0.0 μB", "binding_eV": {"r²SCAN": 5.55, "HSE06": 5.66}}, "−1": {"r²SCAN at the core": "1 N at 1.02 Å, 1.0 μB", "r²SCAN in the perfect crystal": "not calculated"}, "−2": {"r²SCAN at the core": "1 N at 1.02 Å, 0.0 μB, but not stable while the clean core is neutral, so the core itself may hold these carriers", "r²SCAN in the perfect crystal": "leaves electrons in a band"}}, "charge_levels": {"about": "Transitions between the charges that count, in eV above the perfect crystal's valence edge, so with no shallow, hydrogen-like ones. HSE06 has only the charges that r²SCAN makes stable in or near its gap, at the core or in the crystal. The core's are given only within the window in which the clean core stays neutral, as judged by the clean array's bands and by opening a bond to trap two carriers, with like trials of one.", "r²SCAN": {"crystal's_gap": 2.37, "in_the_perfect_crystal": {"+2/0": 1.68}, "window": [1.02, 2.25], "at_the_core": {"+1/0": 1.15}, "binding_eV_with_the_Fermi_level_at_the_window's_ends": [4.36, 5.55]}, "HSE06": {"crystal's_gap": 3.21, "in_the_perfect_crystal": {"+2/0": 2.28}, "window": [1.36, 3.07], "at_the_core": {"+2/+1": 1.59, "+1/0": 1.63, "0/−1": 3.01}, "binding_eV_with_the_Fermi_level_at_the_window's_ends": [4.32, 5.73]}}, "by_place": {"about": "r²SCAN's binding at each unlike place that it relaxed, with the charge 0 there and in the perfect crystal.", "columns": ["x from the core's middle (Å)", "y", "the clean site's volume (% over the crystal's)", "nearest atoms", "binding (eV)"], "rows": [[-0.1, 0.1, -11.1, "1 N at 1.02 Å", 5.55], [-0.7, -0.1, -3.9, "1 N at 1.02 Å", 5.45], [1.8, -0.4, 7.3, "3 Ga at 1.78–1.82 Å", 2.68], [8.3, -9.9, 0.0, "2 Ga at 1.67–1.69 Å", -0.06, "between the dislocations"]]}, "structures_in_r²SCAN": {"about": "Of the main states. Atoms are given in Å from the guest, with z along the line, and at the core y normal to {1-100}. The crystal's nearest neighbours are 1.95 Å apart. A Löwdin charge depends on its basis, and suits only a comparison of the two places.", "clean_core": {"period_ang": 5.18, "in_5.18_ang_of_line": {"rings_of_3_4_5_or_7_atoms": {"4": 2, "7": 12}, "atoms_without_their_four_usual_neighbours": {"Ga bonded to 1 Ga and 3 N": 2, "N bonded to 3 Ga and 1 N": 2}}, "shortest_and_longest_bonds_ang": {"Ga–N": [1.88, 2.18], "Ga–Ga": [2.25, 2.25], "N–N": [1.48, 1.48]}, "least_and_greatest_bond_angle_deg": [73, 135]}, "at_the_core": {"ang_from_the_core's_middle": 0.7, "clean_site's_Voronoi_volume_percent_over_the_crystal's": -3.9, "clean_site's_neighbours": {"Ga": 3, "N": 1}, "electron's_potential_energy_at_the_clean_site_over_the_far_atoms'_eV": -0.67, "nearest_atoms": "1 N at 1.02 Å", "ang_off_its_site": 0.87, "host_atoms_that_moved_over_0.3_bonds": 1, "Lowdin_charge_e": 0.28, "moment_added_to_the_cell_muB": 1.0, "guest's_Hirshfeld_moment_muB": 0.01, "charge_correction_eV": 0.05, "atoms": ["H 0.00 0.00 0.00", "N -0.90 0.38 -0.29", "Ga -0.74 2.28 -0.14", "Ga -0.81 0.40 -2.28", "Ga -2.35 -0.54 0.73", "Ga 1.02 -2.44 -0.44", "Ga 1.07 -0.92 -2.41", "Ga -0.82 0.52 2.76", "Ga 1.11 -0.65 2.68", "N 1.15 -2.31 1.53", "N -0.84 2.26 1.80", "Ga 2.99 0.49 0.99", "N -2.16 -2.44 0.60", "N 2.47 2.24 0.71", "N 0.80 3.06 -1.29", "Ga 2.48 2.10 -1.27"]}, "in_the_perfect_crystal": {"nearest_atoms": "4 Ga at 2.09–2.43 Å", "ang_off_its_site": 0.17, "host_atoms_that_moved_over_0.3_bonds": 0, "Lowdin_charge_e": -0.15, "moment_added_to_the_cell_muB": 0.0, "charge_correction_eV": 0.23, "atoms": ["H 0.00 0.00 0.00", "Ga 0.00 -2.01 0.55", "Ga 1.74 1.01 0.55", "Ga -1.75 1.01 0.55", "Ga 0.00 0.00 -2.43", "N 0.00 -1.83 2.45", "N 1.59 0.92 2.45", "N -1.59 0.92 2.45", "Ga 0.00 0.00 3.08", "N 1.59 -2.74 -0.16", "N 3.17 -0.01 -0.16", "N -1.59 -2.74 -0.16", "N 1.58 2.75 -0.16", "N -3.17 -0.01 -0.16", "N -1.58 2.75 -0.16", "N 0.00 -1.85 -2.75", "N 1.60 0.93 -2.75", "N -1.60 0.93 -2.75"]}}, "run_times": ["r²SCAN relaxation of the host alone in the dipole's cell, with a search for lower electronic states, in our DFT code (672 atoms): 733 s on 32 vCPUs (AMD EPYC).", "a search of a defect's sites and shapes, with the learned potential PET-MAD, 2 runs (672 atoms): 378 to 906 s each on 16 vCPUs (AMD EPYC).", "r²SCAN relaxation of the defect in the dipole's cell, with a search for lower electronic states, in our DFT code, 10 runs (672 atoms): 894 to 6,981 s each on 32 vCPUs (AMD EPYC, Intel Xeon).", "relaxations with a learned potential, and not DFT, 9 runs (672 atoms): 7 to 28 s each on one shared H100.", "r²SCAN relaxation of the defect in the dipole's cell, with a search for lower electronic states, in our DFT code, 5 runs (672 atoms): 51 to 430 s each on one H100.", "r²SCAN relaxation of the host after the guest has left, in the dipole's cell, with a search for lower electronic states, in our DFT code, 3 runs (672 atoms): 52 to 58 s each on one H100.", "HSE06 single point of the defect in the dipole's cell, with a search for lower electronic states, in our DFT code, 5 runs (672 atoms): 87 to 122 s each on one H100.", "HSE06 single point of the host alone in the dipole's cell, with a search for lower electronic states, in our DFT code (672 atoms): 83 s on one H200.", "r²SCAN relaxation of carriers that the clean core traps, in the dipole's cell, with a search for lower electronic states, in our DFT code, 8 runs (672 atoms): 875 to 9,835 s each on 32 vCPUs (AMD EPYC, AMD EPYC 9755, Intel Xeon).", "HSE06 single point of carriers that the clean core traps, in the dipole's cell, with a search for lower electronic states, in our DFT code (672 atoms): 83 s on one H200.", "HSE06 single point of carriers that the clean core traps, in the dipole's cell, with a search for lower electronic states, in our DFT code, which lacked memory, which ended unfinished, 2 runs: 1,740 to 2,451 s each on 60 vCPUs (AMD EPYC).", "HSE06 single point of carriers that the clean core traps, in the dipole's cell, with a search for lower electronic states, in our DFT code, 2 runs (672 atoms): 4,085 to 4,305 s each on 32 vCPUs (Intel Xeon).", "dielectric-dependent r²SCAN hybrid single point of the defect in the dipole's cell, with a search for lower electronic states, in our DFT code (672 atoms): 144 s on one H100.", "dielectric-dependent r²SCAN hybrid single point of the host alone in the dipole's cell, with a search for lower electronic states, in our DFT code (672 atoms): 111 s on one H100.", "r²SCAN relaxation of the host alone in the perfect supercell, with a search for lower electronic states, in our DFT code (672 atoms): 531 s on 32 vCPUs (AMD EPYC).", "r²SCAN relaxation of the defect in the perfect supercell, with a search for lower electronic states, in our DFT code, 14 runs (672 atoms): 660 to 3,675 s each on 32 vCPUs (AMD EPYC).", "HSE06 single point of the defect in the perfect supercell, with a search for lower electronic states, in our DFT code, 2 runs (672 atoms): 82 to 84 s each on one H100.", "HSE06 single point of the host alone in the perfect supercell, with a search for lower electronic states, in our DFT code (672 atoms): 81 s on one H100.", "dielectric-dependent r²SCAN hybrid single point of the defect in the perfect supercell, with a search for lower electronic states, in our DFT code (672 atoms): 108 s on one H100.", "dielectric-dependent r²SCAN hybrid single point of the host alone in the perfect supercell, with a search for lower electronic states, in our DFT code (672 atoms): 99 s on one H200."]}